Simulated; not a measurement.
{"formula": "Eu9MgB20O41S2", "space_group": "P6_3/m", "property": "the elastic constants, and the bulk, shear and Young's moduli", "method": {"name": "small strains, starting from the crystal as relaxed in revPBE", "program": "our DFT code", "run_in": "revPBE", "as_run": ["Our DFT code strained the relaxed crystal, in revPBE."], "in_general": "The cell is strained slightly along each independent direction, its atoms are relaxed, and the elastic constants are read from the stresses, in the ground state's own method and magnetic order. The moduli are Hill's means for a dense polycrystal at 0 K. They say how a perfect crystal gives at first, and nothing of when it yields or breaks. Our DFT code, VASP or ABINIT gives the forces and stresses, and our own scripts fit the constants to them. Outside our DFT code they also relax the atoms, and they correct VASP's stress for its cutoff.", "caveats": ["The ground state's runs didn't search the filling of the open d or f shell, so a state of lower energy, perhaps with a gap, may have been missed."]}, "notes": ["Our DFT code strained the relaxed crystal, in revPBE."], "values": {"bulk_modulus_in_GPa": null, "shear_modulus_in_GPa": null, "Young's_modulus_in_GPa": null}, "structure": {"cell": {"a": 8.419, "c": 25.469}, "sites": [["Eu", "6h", 0.0831, 0.3177, 0.25], ["Eu", "12i", 0.1136, 0.7691, 0.6006], ["Mg", "2b", 0, 0, 0], ["B", "4f", "1/3", "2/3", 0.526], ["B", "12i", 0.1372, 0.5026, 0.7001], ["B", "12i", 0.1357, 0.7298, 0.0406], ["B", "12i", 0.1459, 0.6291, 0.1352], ["O", "4f", "1/3", "2/3", 0.5833], ["O", "6h", 0.4223, 0.3919, 0.25], ["O", "12i", 0.0261, 0.3975, 0.6557], ["O", "12i", 0.0817, 0.8552, 0.0534], ["O", "12i", 0.1167, 0.598, 0.0768], ["O", "12i", 0.1804, 0.697, 0.6963], ["O", "12i", 0.1861, 0.4826, 0.1525], ["O", "12i", 0.2026, 0.7295, 0.5094], ["S", "4e", 0, 0, 0.1865]], "relaxed_in": "revPBE", "starting_structure": "a measured one from the Crystallography Open Database"}, "notes_on_the_results": {"notes": ["Stiffness: no result. A strained cell's electrons did not reach self-consistency."]}, "run_times": {"this_calculation": ["Our DFT code, revPBE relaxation in a fixed cell for the elastic constants, 2 runs (146 atoms, 50 k-points, spin-polarised): 80 min (9 steps) and 92 min (10 steps) on 16 vCPUs (AMD EPYC).", "Our DFT code, revPBE relaxation in a fixed cell for the elastic constants, with its SCF unconverged, 7 runs (146 atoms, 50 k-points, spin-polarised): 35 to 84 min each on 32 vCPUs, summing to 6.9 h.", "Together these used 267 vCPU-hours."]}}